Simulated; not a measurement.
{"formula": "NdCoSi", "space_group": "P4/nmm", "property": "orbital make-up of the electronic states", "method": {"name": "r²SCAN, with Löwdin's projections of the states", "program": "our DFT code", "known_error": "In our tests on 61 crystals, our DFT code and VASP agreed within 0.05 eV on a centre and 1 point on a share nine times in ten, but another choice of orbitals often changes a share by 10 to 60% of itself, and typically moves a centre by 0.1 eV, or by 0.3 for an early metal's d and 0.7 for a metal's p."}, "notes": ["Our DFT code projects the states on free atoms' orbitals, made orthogonal by Löwdin's method, and our own script averages over energy, so counts and shares are approximate.", "A shell's centre is the mean energy of the middle 80% of its filled states, over all its element's atoms, and its marks are the means around their 10% and 90% points. Its count includes its share of the bonds, so a formally empty shell has one too.", "Energies are from the Fermi level, and states are counted down to −12 eV, or −17 for Nd 5d and Si 3p. A shell may have gaps between its marks, so its centre is a mean and needn't be a level. Weight in a distant band can pull a mark far out, and the centre too.", "Densities of states are of both spins, and are converged to about 5%, except beside narrow peaks and in dips. Those at the Fermi level are averaged over about 0.1 eV, so beside a steep edge they take in its tail.", "The rest of the states lies in shells that aren't named, such as most elements' outer s, or in no orbital, as between the atoms. Most metals' empty p shells aren't projected on, so their neighbours' counts and shares take in part of that weight.", "The d shell of Nd is wide enough to take in part of the neighbours' states, so its weight in the filled states and at the Fermi level can be too high.", "The remaining notes are on the crystal's structure and ground state.", "Nd is calculated as trivalent, with its 4f electrons held in the core, so their moment and levels are left out. Its PAW file is pslibrary's, regenerated with an added f projector that was set by agreement with VASP.", "r²SCAN can give a metal moments that are too large, or that the real one lacks, and can choose the wrong order."], "caution": "The crystal's structure or ground state is in some doubt; see the notes after the results.", "structure": {"origin_choice": 2, "cell": {"a": 4.033, "c": 7.024}, "sites": [["Nd", "2c", 0.25, 0.25, 0.31], ["Co", "2a", 0.75, 0.25, 0], ["Si", "2c", 0.25, 0.25, 0.8327]], "relaxed_in": "r²SCAN", "starting_structure": "a calculated one from the Materials Project"}, "values": {"filled_shells": {"Nd 5d": {"electrons_per_atom": 2.4, "centre_eV": -2.07, "lower_mark_eV": -6.4, "upper_mark_eV": -0.4}, "Co 3d": {"electrons_per_atom": 7.9, "centre_eV": -2.09, "lower_mark_eV": -3.7, "upper_mark_eV": -0.8}, "Si 3p": {"electrons_per_atom": 3.0, "centre_eV": -3.05, "lower_mark_eV": -4.7, "upper_mark_eV": -1.0}}, "states_at_the_fermi_level_per_eV_per_atom": 0.32, "mean_states_per_eV_per_atom_in_ranges_from_the_fermi_level": {"−1.5 to 0 eV": 0.99, "−0.3 to 0 eV": 0.46, "0 to 0.3 eV": 0.28, "0 to 1.5 eV": 0.71}, "shares_at_the_fermi_level_percent": {"Nd 5d": 41, "Co 3d": 31, "Si 3p": 20, "the rest": 8}, "states_at_the_fermi_level_per_eV_per_atom_of_its_element": {"Nd 5d": 0.4, "Co 3d": 0.3, "Si 3p": 0.19}}, "ground_state": {"method": "r²SCAN", "program": "our DFT code", "energy_above_hull_meV_per_atom": 0, "magnetic_order_without_4f_moments": "antiferromagnetic"}, "notes_on_the_results": {"notes": ["Within 1.5 eV of the Fermi level the density of states, per eV and atom and averaged over about 0.1 eV, is highest (1.81) at −1.40 eV. It stays above half of that from −1.98 to −1.07 eV, which reaches beyond those 1.5 eV. Within 1.5 eV of the Fermi level it is lowest (0.25) at +0.10 eV.", "The remaining notes are on the crystal's structure and ground state.", "Learned potentials relaxed some other structures of this formula and put them higher, and DFT didn't calculate them, so one may still be lower.", "In its magnetic order, a distortion strains the crystal by up to 0.9%, which is averaged out in the structure that is given."]}, "run_times": {"this_property": ["Our DFT code, r²SCAN single point with density of states (12 atoms, 210 k-points, 1,440-point k-mesh for the density of states, spin-polarised): 75 s on 16 vCPUs (AMD EPYC)."]}}